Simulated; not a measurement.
{"formula": "Ag8Zn3In2", "space_group": "P2/m", "property": "orbital make-up of the electronic states", "method": {"name": "r²SCAN, with Löwdin's projections of the states", "program": "our DFT code", "known_error": "In our tests on 61 crystals, our DFT code and VASP agreed within 0.05 eV on a centre and 1 point on a share nine times in ten, but another choice of orbitals often changes a share by 10 to 60% of itself, and typically moves a centre by 0.1 eV, or by 0.3 for an early metal's d and 0.7 for a metal's p."}, "notes": ["Our DFT code projects the states on free atoms' orbitals, made orthogonal by Löwdin's method, and our own script averages over energy, so counts and shares are approximate.", "A shell's centre is the mean energy of the middle 80% of its filled states, over all its element's atoms, and its marks are the means around their 10% and 90% points. Its count includes its share of the bonds, so a formally empty shell has one too.", "In our tests against measurement (in arXiv:1505.05245 and arXiv:2007.11150), r²SCAN put the d states of Zn and Cd 1.6 to 3.2 eV too high.", "Energies are from the Fermi level, and states are counted down to −12 eV, or −17 for Zn 3d, In 5s and In 5p. A shell may have gaps between its marks, so its centre is a mean and needn't be a level. Weight in a distant band can pull a mark far out, and the centre too.", "Densities of states are of both spins, and are converged to about 5%, except beside narrow peaks and in dips. Those at the Fermi level are averaged over about 0.1 eV, so beside a steep edge they take in its tail.", "These states are calculated without spin–orbit coupling, which would split In 5p."], "caution": "Some of these results are doubtful; see the notes after them.", "values": {"filled_shells": {"Ag 4d": {"electrons_per_atom": 9.8, "centre_eV": -5.09, "lower_mark_eV": -6.3, "upper_mark_eV": -3.9}, "Zn 3d": {"electrons_per_atom": 10.0, "centre_eV": -7.68, "lower_mark_eV": -8.0, "upper_mark_eV": -7.0}, "In 5s": {"electrons_per_atom": 1.3, "centre_eV": -5.76, "lower_mark_eV": -8.9, "upper_mark_eV": -1.3}, "In 5p": {"electrons_per_atom": 2.5, "centre_eV": -3.4, "lower_mark_eV": -7.2, "upper_mark_eV": -0.5}}, "states_at_the_fermi_level_per_eV_per_atom": 0.3, "mean_states_per_eV_per_atom_in_ranges_from_the_fermi_level": {"−1.5 to 0 eV": 0.28, "−0.3 to 0 eV": 0.28, "0 to 0.3 eV": 0.29, "0 to 1.5 eV": 0.28}, "shares_at_the_fermi_level_percent": {"In 5p": 25, "Ag 4d": 9, "In 5s": 5, "the rest": 60}, "states_at_the_fermi_level_per_eV_per_atom_of_its_element": {"Ag 4d": 0.044, "Zn 3d": 0.005, "In 5s": 0.1, "In 5p": 0.49}}, "structure": {"cell": {"a": 9.477, "b": 2.926, "c": 9.585, "beta": 118.91}, "sites": [["Ag", "2m", 0.2082, 0, 0.3113], ["Ag", "2m", 0.3425, 0, 0.8631], ["Ag", "2n", 0.1653, 0.5, 0.5527], ["Ag", "2n", 0.2834, 0.5, 0.0879], ["Zn", "1a", 0, 0, 0], ["Zn", "2n", 0.0634, 0.5, 0.7739], ["In", "2m", 0.4665, 0, 0.6428]], "relaxed_in": "r²SCAN", "starting_structure": "a calculated one from the Alexandria database"}, "ground_state": {"method": "r²SCAN", "program": "our DFT code", "energy_above_hull_meV_per_atom": 74, "magnetic_order": "none"}, "notes_on_the_results": {"notes": ["Within 1.5 eV of the Fermi level the density of states, per eV and atom and averaged over about 0.1 eV, is highest (0.31) at +0.85 eV. Within 1.5 eV of the Fermi level it is lowest (0.23) at +0.40 eV.", "The rest of the states lies in shells that aren't named, such as most elements' outer s, or in no orbital, as between the atoms. At the Fermi level it is so large that the named shells are a poor description. Most metals' empty p shells aren't projected on, so their neighbours' counts and shares take in part of that weight."]}, "run_times": {"this_property": ["Our DFT code, r²SCAN single point with density of states (13 atoms, 300 k-points, 1,408-point k-mesh for the density of states): 2.3 min on 16 vCPUs (Intel Xeon)."]}}